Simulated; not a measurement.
{"formula": "RuSbAs", "space_group": "Pmn2_1", "property": "infrared spectrum", "method": {"name": "r²SCAN, from the harmonic vibrations at Γ and the Born charges", "program": "dft", "known_error": "In our tests of r²SCAN on 200 measured infrared and Raman lines of 41 crystals, half of the frequencies were within 1.6% and nine in ten within 7%, soft ones worst, but no intensity was compared with a measurement."}, "notes": ["By symmetry, the optical modes are 3A2, seen in Raman spectra alone; and 5A1 + 2B1 + 5B2, seen in both Raman and infrared spectra.", "Only a few kinds of bond are examined in naming a mode's motion, so it may also stretch others.", "The lines are at their harmonic, transverse frequencies. Stability away from Γ wasn't calculated. Intensities are areas, averaged over directions and for a mole of the formula as it's written. A relative one has the largest as 100, and is null where symmetry forbids the line. Brackets give the direction of the field that is absorbed. Only the main shares of the kinetic energy are given.", "The values leave out spin–orbit coupling."], "caution": "Some of these results are doubtful; see the notes after them.", "values": {"infrared_active_lines": 12, "strongest_line_cm-1": null}, "structure": {"cell": {"a": 3.114, "b": 6.466, "c": 5.705}, "sites": [["Ru", "2a", 0, 0.2333, 0], ["Sb", "2a", 0, 0.616, 0.1622], ["As", "2a", 0, 0.8903, 0.8082]], "relaxed_in": "r²SCAN", "starting_structure": "a calculated one from the Open Quantum Materials Database"}, "ground_state": {"method": "r²SCAN", "program": "dft", "energy_above_hull_meV_per_atom": 27, "magnetic_order": "none"}, "notes_on_the_results": {"notes": ["In r²SCAN the gap is only 0.18 eV, under the 0.3 eV that we ask of an infrared spectrum. So the spectrum's numbers are only as calculated, and none but the number of lines counts as a value.", "The Born charges, as means over directions and each element's atoms, are −6.21 for Ru, 3.15 for Sb and 3.06 for As.", "The remaining notes are on the crystal's structure and ground state.", "In r²SCAN, a gap as narrow as this crystal's is often half the real one, or less."]}, "run_times": {"this_property": ["r²SCAN DFPT Γ-point phonons, permittivity and Born charges with their ground state (6 atoms, 360 k-points, 1,224-point k-mesh for the density and further k-points of its own for the field's response): 2.8 min on 16 vCPUs (Intel Xeon)."]}}